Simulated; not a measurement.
{"formula": "CaNiF4", "space_group": "C2/c", "property": "magnetic ordering temperature, exchange couplings and magnons", "method": {"name": "r²SCAN+U (U = 2.4 eV on Ni) fit to collinear orders' energies, with a classical Monte Carlo", "program": "The DFT code and UppASD 6.0.2", "known_error": "On oxides and fluorides with a U it was mostly too low, and came within a quarter of the measured ordering temperature for 7 of 9 in our first test but only 1 of 11 in a second, where it gave 0.1 to 2 times the measured one, and it was far too high for a ferromagnetic iodide."}, "notes": ["The couplings are from the energies of collinear orders, with the relaxed crystal held. 16 runs were made, in cells of up to 24 atoms. The k-meshes have 30 to 60 points.", "The magnons are from linear spin-wave theory without anisotropy.", "The Curie–Weiss temperature is much rougher than an ordering temperature, and can have the wrong sign where couplings compete.", "A coupling's neighbours are the number of such pairs that an atom of its first site has, on average.", "With the same couplings, quantum spins S would have mean-field and Curie–Weiss temperatures (S + 1)/S times as large as these classical ones.", "With a U the couplings and magnons may still be too strong. Classical spins order too low, which can hide that in the temperature.", "The remaining notes are on the crystal's structure and ground state.", "In our tests on five chlorides and bromides, the gap in r²SCAN with a U was up to 1.5 eV too narrow. We have tested no fluoride, whose gap may be several eV too narrow.", "r²SCAN+U can choose the wrong magnetic order, or give one to a crystal that really has none."], "caution": "Some of these results are doubtful; see the notes after them.", "structure": {"cell": {"a": 11.335, "b": 5.244, "c": 5.328, "beta": 112.24}, "sites": [["Ca", "4e", 0, 0.2404, 0.25], ["Ni", "4c", 0.25, 0.25, 0], ["F", "8f", 0.1068, 0.4321, 0.0047], ["F", "8f", 0.1486, 0.0441, 0.6514]], "relaxed_in": "r²SCAN+U (U = 2.4 eV on Ni)", "starting_structure": "a calculated one from the Alexandria database"}, "values": {"neel_temperature_K": 6.8, "mean_field_temperature_K": 9.6, "curie_weiss_temperature_K": -10, "model_keeps_the_order": true, "magnon_bandwidth_meV": 2.5, "fastest_magnon_speed_km_per_s": 1.1, "slowest_magnon_speed_km_per_s": 0.75, "mean_spins_with_what_they_induce_μB": {"Ni": 2.0}, "chief_couplings": [{"pair": "Ni–Ni", "distance_Å": 3.74, "neighbours": 4, "spins": "opposed", "J_meV": -0.52}, {"pair": "Ni–Ni", "distance_Å": 5.33, "neighbours": 2, "spins": "parallel", "J_meV": -0.03}, {"pair": "Ni–Ni", "distance_Å": 6.24, "neighbours": 2, "spins": "opposed", "J_meV": -0.21}, {"pair": "Ni–Ni", "distance_Å": 6.24, "neighbours": 2, "spins": "opposed", "J_meV": -0.01}, {"pair": "Ni–Ni", "distance_Å": 6.67, "neighbours": 2, "spins": "opposed", "J_meV": -0.01}]}, "ground_state": {"method": "r²SCAN+U", "program": "dft", "energy_above_hull_meV_per_atom": 73, "magnetic_order": "antiferromagnetic"}, "notes_on_the_results": {"notes": ["They are fitted to E = −Σ J e·e over pairs of unit vectors, so a positive J favours parallel spins. There are 7 couplings, out to 6.7 Å, which take in those of longer bonds. Of the couplings, 2 are too small to tell from none, and taken as none. The fit has no separate term for one bond within that reach, at 6.67 Å, so its coupling is either missing or taken in by others. The fit misses the energies by 0.01 meV per spin, where those energies span 2.5 meV per spin.", "All of one atom's couplings add up to: Ni +2.49 meV. In such a sum each counts as positive where it favours this order. In the model, parallel spins lie 2.5 meV per spin above this order, with the structure held.", "In the model this order is stable against every small turn, so no spiral, canting or other order lies lower."]}, "run_times": {"this_property": ["r²SCAN+U single point, 7 runs (spin-polarised): from 16 s (12 atoms, 60 k-points) to 35 s (24 atoms, 36 k-points) on 4 vCPUs (Intel Xeon), summing to 3.1 min.", "r²SCAN+U single point, 9 runs (24 atoms, spin-polarised): from 11 s (36 k-points) to 33 s (50 k-points) on 16 vCPUs (Intel Xeon), summing to 2.6 min.", "UppASD, classical Heisenberg Monte Carlo temperature scan with the model's ground state and spin waves (4 spins and 24 couplings per cell, supercells of some thousands of spins): 22 s on 16 vCPUs (AMD EPYC).", "Together these used 60 vCPU-minutes."]}}